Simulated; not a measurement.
{"formula": "CsErZnTe3", "space_group": "Cmcm", "property": "a U for most anions' p and metals' d shells, and the gap", "method": {"name": "ACBN0, starting from the crystal as relaxed in r²SCAN+rVV10", "program": "Octopus 16.4; Quantum ESPRESSO 7.5", "run_in": "PBEsol+U by ACBN0", "as_run": ["Octopus calculated a U, less its J, for each shell below, from its own orbitals and occupations by ACBN0, self-consistently in PBEsol, without spin or spin–orbit coupling and with no atom moved."], "by_quantity": ["band gap: PBEsol with ACBN0's U's"], "in_general": "ACBN0 gives most anions' p shells and most metals' filled or filling d shells a U, from their Hartree–Fock energy, self-consistently in PBEsol without spin–orbit coupling. Its orbitals aren't orthogonalised, which can change gaps by 1 eV. A magnet starts from its ground state's order, and its orbitals' states aren't searched. On 67 crystals, four magnetic, our tests missed measured gaps by 0.5 eV on average, and by up to 2.4. Octopus calculates the U's and the bands, and Quantum ESPRESSO checks the gap with the same U's. Our own scripts read the gaps from them.", "caveats": ["Our PAW files hold the 4f electrons of Er in the core, as those of a trivalent ion, so its 4f moments and levels are left out unless a method treats that shell by name."]}, "notes": ["Octopus calculated a U, less its J, for each shell below, from its own orbitals and occupations by ACBN0, self-consistently in PBEsol, without spin or spin–orbit coupling and with no atom moved.", "The band edges were sought on the k-mesh, and at the ground state's own edges and nearest valleys.", "The 4f electrons of Er are held in the core, so their levels are left out of the gap.", "The pseudopotential of Er was made with PBE."], "structure": {"cell": {"a": 4.353, "b": 16.746, "c": 11.537}, "sites": [["Cs", "4c", 0, 0.2552, 0.25], ["Er", "4a", 0, 0, 0], ["Zn", "4c", 0, 0.5402, 0.25], ["Te", "4c", 0, 0.942, 0.25], ["Te", "8f", 0, 0.3779, 0.5555]], "relaxed_in": "r²SCAN+rVV10", "starting_structure": "a measured one from the Crystallography Open Database"}, "values": {"band_gap_by_ACBN0_in_eV": 1.98, "mean_U_of_the_most_electronegative_anion's_p_shell_by_ACBN0_in_eV": 3.4}, "notes_on_the_results": {"notes": ["Hubbard U: Zn 3d 18.39, Te1 5p 3.55 and Te2 5p 3.37 eV. No other shell gets one. A state counts towards a U by its share on that shell, so the U is smaller, often by half, where the shell's band mixes with another.", "Band gap: those U's give 1.98 eV (Quantum ESPRESSO, which checks it, gives 2.00 eV). It is direct. In plain PBEsol, on the same structure, the gap is 1.28 eV."]}, "run_times": {"this_calculation": ["Octopus, PBEsol ACBN0 self-consistent DFT+U ground state with a second run without U (12 atoms, 16 k-points, 26×52×68 real-space grid): 21 min on 16 vCPUs (AMD EPYC)."]}}